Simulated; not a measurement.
{"formula": "Pt15Zn4Sn", "space_group": "P4/mmm", "property": "relaxed structure and formation energy", "method": {"name": "r²SCAN", "program": "our DFT code", "known_error": "On alloys and other crystals with few anions or none in our tests, it missed measured formation enthalpies by 0.05 eV per atom and volumes by 1.5% on average. Its competing phases and elements may have used any of our builds. Put on one zero, their energies agreed within 0.13 meV per atom in nine of ten, but about one magnetic run in fifty ended in another state."}, "notes": ["A learned potential took the relaxation's first steps, and DFT finished it. No distortion of lower symmetry was looked for, except any that an order of spins or orbitals brings, so the crystal may be unstable against one.", "The values with spin–orbit coupling rest on a further run, with no atom moved. All the others leave it out. In our tests on six compounds, our DFT code and VASP differed by 0.01 eV per atom on average in the coupling's effect on the formation energy.", "The hull is built from a list of measured and predicted phases of these elements, in the same method. Most of those were relaxed by a learned potential and then loosely by DFT, which in a few left the potential's cell as it was.", "In our tests the cohesive energies of 22 transition metals missed by 0.4 eV per atom on average, and a compound carries its elements' errors in proportion.", "The states at the Fermi level are averaged over about 0.1 eV.", "A label such as Pt1 counts that element's sites, in the structure's order.", "The formation energy is relative to fcc Pt, hcp Zn and grey Sn.", "Our list of phases has no other structure of this formula, so none was compared.", "r²SCAN puts grey tin, the reference for Sn, about 0.1 eV per atom too far below white tin, the metal (against the real difference in Mehl et al., arXiv:2010.07168). So a metal's formation energy can be about 0.1 eV too high for each Sn atom, as our fit to measured intermetallics also finds, with a wide scatter. That changes its energy above the hull only where elemental Sn is a competing phase."], "values": {"formation_energy_eV_per_atom": -0.368, "energy_above_hull_meV_per_atom": 4, "cohesive_energy_eV_per_atom": 5.09, "band_gap_eV": 0.0, "states_at_fermi_level_per_eV_per_atom": 0.8, "unenhanced_sommerfeld_coefficient_mJ_per_K2_per_mol_of_atoms": 1.88, "density_g_per_cm3": 18.21, "volume_Å3_per_atom": 15.08, "magnetic_order": "none", "formation_energy_with_spin_orbit_eV_per_atom": -0.34, "band_gap_with_spin_orbit_eV": 0.0, "states_at_fermi_level_with_spin_orbit_per_eV_per_atom": 0.87, "dimensions_of_bonding": 3, "is_polar": false, "nearest_neighbours_Å": {"Pt–Zn": 2.74, "Pt–Pt": 2.75, "Pt–Sn": 2.77}, "neighbours": {"Pt1": "4 Sn at 2.77 Å and 8 Pt at 2.86 Å [cuboctahedron]", "Pt2, Pt3 and Pt4": "8 Pt at 2.75 to 2.77 Å and 4 Zn at 2.75 to 2.77 Å [cuboctahedron]", "Pt5": "8 Pt (2 at 2.75, 4 at 2.77 and 2 at 2.86 Å), 2 Zn at 2.76 Å and 2 Sn at 2.86 Å [cuboctahedron]", "Pt6": "4 Zn (2 at 2.74 and 2 at 2.75 Å) and 8 Pt (4 at 2.75 and 4 at 2.77 Å) [cuboctahedron]", "Zn1 and Zn2": "12 Pt at 2.74 to 2.77 Å [cuboctahedron]", "Sn": "12 Pt (4 at 2.77 and 8 at 2.86 Å) [cuboctahedron]"}, "shortest_distances_of_other_pairs_Å": {"Zn–Zn": 3.84, "Sn–Sn": 3.92}, "lowest_mixture_of_other_formulas": [{"formula": "Pt3Zn", "space_group": "Pm-3m", "share_of_atoms": 0.7, "formation_energy_eV_per_atom": -0.364, "structure_is_from": "the Materials Project"}, {"formula": "Pt9ZnSn2", "space_group": "P4/mmm", "share_of_atoms": 0.3, "formation_energy_eV_per_atom": -0.39, "structure_is_from": "Alexandria"}], "energy_above_that_mixture_meV_per_atom": 4}, "structure": {"cell": {"a": 3.923, "c": 19.596}, "sites": [["Pt", "1a", 0, 0, 0], ["Pt", "2e", 0, 0.5, 0.5], ["Pt", "2g", 0, 0, 0.2045], ["Pt", "2g", 0, 0, 0.4014], ["Pt", "4i", 0, 0.5, 0.1063], ["Pt", "4i", 0, 0.5, 0.303], ["Zn", "2h", 0.5, 0.5, 0.2052], ["Zn", "2h", 0.5, 0.5, 0.4013], ["Sn", "1c", 0.5, 0.5, 0]], "relaxed_in": "r²SCAN", "before_relaxation": {"source": "a calculated one from the Alexandria database", "space_group": "P4/mmm", "cell": {"a": 3.952, "c": 19.848}, "sites": [["Pt", "1a", 0, 0, 0], ["Pt", "2e", 0, 0.5, 0.5], ["Pt", "2g", 0, 0, 0.2042], ["Pt", "2g", 0, 0, 0.4015], ["Pt", "4i", 0, 0.5, 0.1062], ["Pt", "4i", 0, 0.5, 0.303], ["Zn", "2h", 0.5, 0.5, 0.2053], ["Zn", "2h", 0.5, 0.5, 0.4012], ["Sn", "1c", 0.5, 0.5, 0]]}}, "notes_on_the_results": {"notes": ["The relaxed crystal is itself among the listed phases, one from Alexandria.", "No lower state came from starting with parallel or opposed spins."]}, "run_times": {"relaxation_and_ground_state": ["The learned potential PET-MAD, first guess at the structure, which DFT may not use (20 atoms): 16 s on 4 vCPUs (AMD EPYC).", "Our DFT code, r²SCAN single point, 2 runs (20 atoms): 10 s (128 k-points, light settings) and 21 s (32 k-points, spin-polarised) on 4 vCPUs (AMD EPYC).", "Our DFT code, r²SCAN single point, 13 runs (20 atoms): from 11 s to 26 s (both of those: 128 k-points, spin-polarised, light settings) on 16 vCPUs, summing to 3.2 min.", "Our DFT code, r²SCAN relaxation (20 atoms, 128 k-points, 5 steps): 13 s on 16 vCPUs (AMD EPYC).", "Our DFT code, r²SCAN single point with band energies (20 atoms, 144 k-points, bands at 96 k-points): 34 s on 16 vCPUs (Intel Xeon).", "Our DFT code, r²SCAN single point with density of states (20 atoms, 98 k-points, 784-point k-mesh for the density of states): 17 s on 16 vCPUs (AMD EPYC).", "Our DFT code, r²SCAN+SOC single point with density of states (20 atoms, 98 k-points, 784-point k-mesh for the density of states): 80 s on 16 vCPUs (AMD EPYC).", "Together these used 92 vCPU-minutes."]}}